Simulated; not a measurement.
{"formula": "PdCu4", "space_group": "I4/m", "property": "relaxed structure and formation energy", "method": {"name": "r²SCAN", "program": "dft", "known_error": "On alloys and other crystals with few anions or none in our tests, it missed measured formation enthalpies by 0.05 eV per atom and volumes by 1.5% on average. Its competing phases and elements may have used any of our builds. Put on one zero, their energies agreed within 0.13 meV per atom in nine of ten, but about one magnetic run in fifty ended in another state."}, "notes": ["A learned potential took the relaxation's first steps, and DFT finished it. No distortion of lower symmetry was looked for, except any that an order of spins or orbitals brings, so the crystal may be unstable against one.", "The hull is built from a list of measured and predicted phases of these elements, in the same method. Most of those were relaxed by a learned potential and then loosely by DFT, which in a few left the potential's cell as it was.", "In our tests the cohesive energies of 22 transition metals missed by 0.4 eV per atom on average, and a compound carries its elements' errors in proportion.", "The states at the Fermi level are averaged over about 0.1 eV.", "The formation energy is relative to fcc Pd (ferromagnetic in r²SCAN, unlike the real metal; the moments lower that metal by about 10 meV per Pd atom) and fcc Cu."], "caution": "Some of these results are doubtful; see the notes after them.", "structure": {"cell": {"a": 5.775, "c": 3.659}, "sites": [["Pd", "2a", 0, 0, 0], ["Cu", "8h", 0.1958, 0.4041, 0]], "relaxed_in": "r²SCAN", "before_relaxation": {"source": "a calculated one from the Alexandria database", "space_group": "I4/m", "cell": {"a": 5.835, "c": 3.732}, "sites": [["Pd", "2a", 0, 0, 0], ["Cu", "8h", 0.1964, 0.4043, 0]]}}, "values": {"formation_energy_eV_per_atom": -0.068, "energy_above_hull_meV_per_atom": 13, "cohesive_energy_eV_per_atom": 4.0, "band_gap_eV": 0.0, "states_at_fermi_level_per_eV_per_atom": 0.3, "unenhanced_sommerfeld_coefficient_mJ_per_K2_per_mol_of_atoms": 0.72, "density_g_per_cm3": 9.82, "volume_Å3_per_atom": 12.2, "magnetic_order": "none", "dimensions_of_bonding": 3, "is_polar": false, "nearest_neighbours_Å": {"Cu–Cu": 2.52, "Pd–Cu": 2.59}, "neighbours": {"Pd": "12 Cu (4 at 2.59 and 8 at 2.60 Å) [cuboctahedron]", "Cu": "9 Cu at 2.52 to 2.63 Å and 3 Pd (1 at 2.59 and 2 at 2.60 Å) [cuboctahedron]"}, "shortest_distances_of_other_pairs_Å": {"Pd–Pd": 3.66}, "lowest_mixture_of_other_formulas": [{"formula": "PdCu3", "space_group": "P4/mmm", "share_of_atoms": 0.8, "formation_energy_eV_per_atom": -0.102, "structure_is_from": "the Materials Project"}, {"formula": "Cu", "share_of_atoms": 0.2}], "energy_above_that_mixture_meV_per_atom": 13}, "measured": ["Measured on Cu4Pd (P42/m): volume 12.44 Å³/atom (diffraction)."], "notes_on_the_results": {"notes": ["Another structure of this formula, one from the Materials Project in space group P4_2/m, lies 1 meV per atom above the crystal, which counts as a tie, and has nearly the same volume.", "No lower state came from starting with parallel or opposed spins."]}, "run_times": {"relaxation_and_ground_state": ["The learned potential PET-MAD, first guess at the structure, which DFT may not use (5 atoms): 12 s on 4 vCPUs (Intel Xeon).", "r²SCAN single point, 8 runs: from 8 s (5 atoms, 160 k-points, spin-polarised) to 23 s (10 atoms, 250 k-points, spin-polarised, light settings) on 4 vCPUs (Intel Xeon), summing to 1.7 min.", "r²SCAN single point, 2 runs (10 atoms, 324 k-points, spin-polarised, light settings): 9 to 17 s each on 16 vCPUs (Intel Xeon).", "r²SCAN relaxation (5 atoms, 640 k-points, 5 steps): 14 s on 4 vCPUs (Intel Xeon).", "r²SCAN relaxation (5 atoms, 1,440 k-points, 6 steps): 6 s on 16 vCPUs (AMD EPYC).", "r²SCAN single point with band energies (5 atoms, 768 k-points, bands at 537 k-points): 23 s on 4 vCPUs (Intel Xeon).", "Together these used 19 vCPU-minutes."]}}